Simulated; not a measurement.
{"formula": "Mg2ZrPt", "space_group": "Cmcm", "property": "optical response and colour of a metal", "method": {"name": "r²SCAN", "program": "dft", "known_error": "In our tests on 21 metals, its reflectance near 633 nm missed the measured one by 4 percentage points in the median, but by 19 to 28 in copper, TiN and AuAl₂, and in an earlier test by 38 in VN."}, "notes": ["The spectrum is that of independent particles, without local fields or spin–orbit coupling. The free electrons' damping isn't calculated, but taken as 0.1 eV. The transitions between bands are smeared by 0.1 eV, and their lifetimes, which would smooth peaks and dips, are left out.", "A reflectance is a flat surface's at normal incidence, and the colour is that of its mirror reflection in daylight. They and ε are means over polarisations. The film is free-standing and has that mean ε, and the sunlight is AM1.5G. The sphere is far smaller than the wavelength, and a value for a range is a mean over photon energy.", "The lowest plasmon is taken as the first energy at which ε₁ rises through zero with an ε₂ under 2, or under 5 if that zero is sharp. The strongest peak of energy loss can lie far higher. Over 8 eV ε₁ often grazes zero, so the plasmon can be many eV wide, and another zero could have counted. Its energy hasn't been tested against measurement."], "values": {"unscreened_plasma_energy_of_free_electrons_eV": 3.52, "least_unscreened_plasma_energy_over_polarisations_eV": 3.27, "polarisation_of_plasmon_and_onset": "along b", "lowest_plasmon_eV": 13.41, "interband_onset_eV": null, "reflectance_percent": {"450 nm": 48, "550 nm": 47, "633 nm": 52, "650 nm": 54}, "permittivity_at_633_nm": {"ε1": -2.8, "ε2": 13}, "interband_ε2": {"0.5 eV": 63, "0.75 eV": 49, "1 eV": 35, "1.25 eV": 29, "1.5 eV": 22, "2 eV": 13, "3 eV": 11, "5 eV": 7.6}, "plasmonic_quality_−ε1/ε2_at_633_nm": 0.21, "colour_CIELAB": {"L*": 75, "a*": 3, "b*": 0, "C*": 3}, "sunlight_absorbed_by_an_opaque_piece_percent": 42, "daylight_through_a_10_nm_film_percent": 32, "width_of_hyperbolic_range_eV": 0.0, "absorption_of_a_small_sphere_in_water_um2_per_um3": {"400 to 700 nm": 20, "700 to 1350 nm": 5.9}, "mean_interband_ε2_from_800_to_2500_nm": 38}, "structure": {"cell": {"a": 4.214, "b": 9.167, "c": 8.225}, "sites": [["Mg", "8f", 0, 0.1501, 0.061], ["Zr", "4c", 0, 0.4546, 0.25], ["Pt", "4c", 0, 0.7613, 0.25]], "relaxed_in": "r²SCAN", "starting_structure": "a calculated one from the Alexandria database"}, "ground_state": {"method": "r²SCAN", "program": "dft", "energy_above_hull_meV_per_atom": 81, "magnetic_order": "none"}, "notes_on_the_results": {"notes": ["The free electrons' plasma energy is 3.52 eV (3.3 along a, 3.7 along b and 3.5 along c). The plasmon is given for light polarised along b, where the crystal conducts best. That polarisation's ε₁ first rises through zero at 1.99 eV, but with an ε₂ of 15 that is too damped to count as a plasmon. The lowest zero that is sharp, or has little loss, is the plasmon at 13.41 eV.", "For light polarised along b, the ε₂ of the transitions between bands is already over 1 at 0.3 eV, the lowest energy that is looked at, so no onset is given. A clear window, in which it stays under 1 just above the plasmon, is looked for only where the plasmon lies under 5 eV.", "At 633 nm, depending on the polarisation, it reflects 57% along a, 50% along b and 48% along c, a contrast of 9 points.", "The absorption of a small sphere of it in water has no strong, clear peak between 0.5 and 5 eV, but rises to 61 μm² per μm³ by 5 eV. The sphere's plasmon needs ε₁ near −3.5 and a small ε₂.", "From 3.26 eV to 4.30 eV, ε₁ is negative for one polarisation and positive for another, and that is the widest of several such stretches. But to count as hyperbolic it has to be larger in size than ε₂ in both, and no such range is 0.05 eV wide. Within that stretch it comes nearest at 3.76 eV, where ε is 1.9 + 8.8i along a, −1.9 + 7.7i along b and −1.4 + 7.8i along c.", "The remaining notes are on the crystal's structure and ground state.", "Started from a learned potential's guess instead, DFT relaxes the crystal into another form, with space group P6_3/mmc and 19.84 Å³ per atom, which is 8 meV per atom lower, and which the energy above the hull doesn't count."]}, "run_times": {"this_property": ["r²SCAN single point with independent-particle optics (8 atoms, 400 k-points, 200-point k-mesh for the optics, 118 bands, k·p interpolation between the k-points): 2.7 min on 4 vCPUs (Intel Xeon)."]}}